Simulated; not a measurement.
{"formula": "Cu3GeO2(PO4)2", "space_group": "P2_1/m", "property": "orbital make-up of the electronic states", "method": {"name": "r²SCAN, with Löwdin's projections of the states", "program": "our DFT code", "known_error": "In our tests on 61 crystals, our DFT code and VASP agreed within 0.05 eV on a centre and 1 point on a share nine times in ten, but another choice of orbitals often changes a share by 10 to 60% of itself, and typically moves a centre by 0.1 eV, or by 0.3 for an early metal's d and 0.7 for a metal's p."}, "notes": ["Our DFT code projects the states on free atoms' orbitals, made orthogonal by Löwdin's method, and our own script averages over energy, so counts and shares are approximate.", "A shell's centre is the mean energy of the middle 80% of its filled states, over all its element's atoms, and its marks are the means around their 10% and 90% points. Its count includes its share of the bonds, so a formally empty shell has one too.", "What a shell has below the lowest energy that is counted, as in the 2s bands of N, O and F, is left out, so its count can be short.", "Energies are from the valence-band top, and states are counted down to −12 eV, or −17 for Ge 4s. A shell may have gaps between its marks, so its centre is a mean and needn't be a level. Weight in a distant band can pull a mark far out, and the centre too.", "The shares of the highest filled and the lowest empty state are means over any states that are degenerate with them. Those within 0.3 eV can differ, since a flatter band nearby can outweigh that state.", "The rest of the states lies in shells that aren't named, such as most elements' outer s, or in no orbital, as between the atoms. Most metals' empty p shells aren't projected on, so their neighbours' counts and shares take in part of that weight.", "The remaining notes are on the crystal's structure and ground state.", "r²SCAN can choose the wrong magnetic order, or give one to a crystal that really has none."], "caution": "The crystal's structure or ground state is in some doubt; see the notes after the results.", "structure": {"cell": {"a": 4.665, "b": 8.295, "c": 9.607, "beta": 104.33}, "sites": [["Cu", "2a", 0, 0, 0], ["Cu", "4f", 0.0562, 0.0656, 0.3326], ["Ge", "2e", 0.313, 0.25, 0.8235], ["P", "2e", 0.5032, 0.25, 0.1323], ["P", "2e", 0.5927, 0.25, 0.5464], ["O", "2e", 0.2967, 0.25, 0.43], ["O", "2e", 0.52, 0.25, 0.6966], ["O", "2e", 0.605, 0.25, 0.9859], ["O", "2e", 0.7947, 0.25, 0.2501], ["O", "4f", 0.1129, 0.0749, 0.8271], ["O", "4f", 0.232, 0.5984, 0.4657], ["O", "4f", 0.325, 0.0978, 0.1387]], "relaxed_in": "r²SCAN", "starting_structure": "a calculated one from the Materials Project"}, "values": {"filled_shells": {"Cu 3d": {"electrons_per_atom": 9.2, "centre_eV": -1.83, "lower_mark_eV": -4.5, "upper_mark_eV": -0.5}, "Ge 4s": {"electrons_per_atom": 0.5, "centre_eV": -8.99, "lower_mark_eV": -10.6, "upper_mark_eV": -4.6}, "Ge 4p": {"electrons_per_atom": 1.0, "centre_eV": -5.79, "lower_mark_eV": -9.0, "upper_mark_eV": -2.4}, "P 3p": {"electrons_per_atom": 1.1, "centre_eV": -6.14, "lower_mark_eV": -8.1, "upper_mark_eV": -2.8}, "O 2p": {"electrons_per_atom": 5.1, "centre_eV": -3.86, "lower_mark_eV": -7.5, "upper_mark_eV": -1.0}}, "shares_within_0.3_eV_of_the_valence_band_top_percent": {"Cu 3d": 61, "O 2p": 35, "P 3p": 1, "the rest": 3}, "shares_within_0.3_eV_of_the_conduction_band_bottom_percent": {"Cu 3d": 66, "O 2p": 26, "P 3p": 1, "Ge 4p": 1, "the rest": 6}, "shares_of_the_highest_filled_state_percent": {"Cu 3d": 54, "O 2p": 43, "the rest": 3}, "shares_of_the_lowest_empty_state_percent": {"Cu 3d": 69, "O 2p": 22, "P 3p": 1, "Ge 4s": 1, "the rest": 7}}, "ground_state": {"method": "r²SCAN", "program": "our DFT code", "energy_above_hull_meV_per_atom": 17, "magnetic_order": "antiferromagnetic"}, "notes_on_the_results": {"notes": ["The remaining notes are on the crystal's structure and ground state.", "Without a U, the gap in r²SCAN of a compound with moments on an open d shell can be several times too narrow."]}, "run_times": {"this_property": ["Our DFT code, r²SCAN single point with density of states (64 atoms, 3×3×3 k-mesh, 252-point k-mesh for the density of states, spin-polarised): 4.0 min on 16 vCPUs (AMD EPYC)."]}}